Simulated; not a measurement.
{"formula": "Pb2HgSnBr8", "space_group": "P2/m", "property": "orbital make-up of the electronic states", "method": {"name": "r²SCAN+rVV10, with Löwdin's projections of the states", "program": "our DFT code", "known_error": "In our tests on 61 crystals, our DFT code and VASP agreed within 0.05 eV on a centre and 1 point on a share nine times in ten, but another choice of orbitals often changes a share by 10 to 60% of itself, and typically moves a centre by 0.1 eV, or by 0.3 for an early metal's d and 0.7 for a metal's p."}, "notes": ["Our DFT code projects the states on free atoms' orbitals, made orthogonal by Löwdin's method, and our own script averages over energy, so counts and shares are approximate.", "A shell's centre is the mean energy of the middle 80% of its filled states, over all its element's atoms, and its marks are the means around their 10% and 90% points. Its count includes its share of the bonds, so a formally empty shell has one too.", "Energies are from the valence-band top, and states are counted down to −17 eV. A shell may have gaps between its marks, so its centre is a mean and needn't be a level. Weight in a distant band can pull a mark far out, and the centre too.", "The shares of the highest filled and the lowest empty state are means over any states that are degenerate with them. Those within 0.3 eV can differ, since a flatter band nearby can outweigh that state.", "These states are calculated without spin–orbit coupling, which would split Br 4p, Hg 5d, Pb 6p and Sn 5p."], "caution": "Some of these results are doubtful; see the notes after them.", "structure": {"cell": {"a": 6.669, "b": 8.703, "c": 7.036, "beta": 90.3}, "sites": [["Pb", "2i", 0, 0.243, 0], ["Hg", "1g", 0.5, 0, 0.5], ["Sn", "1h", 0.5, 0.5, 0.5], ["Br", "2m", 0.2698, 0, 0.8403], ["Br", "2n", 0.2566, 0.5, 0.8487], ["Br", "4o", 0.2554, 0.2366, 0.358]], "relaxed_in": "r²SCAN+rVV10", "starting_structure": "a calculated one from the Alexandria database"}, "values": {"filled_shells": {"Pb 6s": {"electrons_per_atom": 2.0, "centre_eV": -7.05, "lower_mark_eV": -8.4, "upper_mark_eV": -1.2}, "Pb 6p": {"electrons_per_atom": 1.4, "centre_eV": null, "lower_mark_eV": null, "upper_mark_eV": -2.1}, "Hg 5d": {"electrons_per_atom": 10.0, "centre_eV": -6.37, "lower_mark_eV": -6.6, "upper_mark_eV": -5.4}, "Sn 5s": {"electrons_per_atom": 2.0, "centre_eV": -5.04, "lower_mark_eV": -7.5, "upper_mark_eV": -0.3}, "Sn 5p": {"electrons_per_atom": 1.4, "centre_eV": null, "lower_mark_eV": null, "upper_mark_eV": -2.3}, "Br 4p": {"electrons_per_atom": 5.4, "centre_eV": -2.27, "lower_mark_eV": -4.3, "upper_mark_eV": -1.1}}, "shares_within_0.3_eV_of_the_valence_band_top_percent": {"Br 4p": 68, "Sn 5s": 24, "Pb 6s": 5, "Pb 6p": 1, "the rest": 2}, "shares_within_0.3_eV_of_the_conduction_band_bottom_percent": {"Br 4p": 31, "Pb 6p": 15, "Sn 5p": 1, "the rest": 52}, "shares_of_the_highest_filled_state_percent": {"Br 4p": 68, "Sn 5s": 23, "Pb 6s": 7, "Pb 6p": 1, "the rest": 1}, "shares_of_the_lowest_empty_state_percent": {"Br 4p": 31, "Pb 6p": 15, "the rest": 54}}, "ground_state": {"method": "r²SCAN+rVV10", "program": "our DFT code", "energy_above_hull_meV_per_atom": 60, "magnetic_order": "none"}, "notes_on_the_results": {"notes": ["Part of Pb 6p lies far down, among the s bands, which pull its lower mark down to −14.6 eV, and can pull its centre too, which comes out at −4.45 eV, so neither is given as a value.", "Part of Sn 5p lies far down, among the s bands, which pull its lower mark down to −14.6 eV, and can pull its centre too, which comes out at −4.43 eV, so neither is given as a value.", "The rest of the states lies in shells that aren't named, such as most elements' outer s, or in no orbital, as between the atoms. At the conduction-band bottom it is so large that the named shells are a poor description. Most metals' empty p shells aren't projected on, so their neighbours' counts and shares take in part of that weight.", "The remaining notes are on the crystal's structure and ground state.", "The crystal's relaxation began in space group P-1 with 12 atoms in the primitive cell, and ended within 0.03 Å of the higher symmetry of space group P2/m.", "Spin–orbit coupling narrows the gap in r²SCAN+rVV10 little, if at all. In our tests on such compounds of Pb, Bi or Po, that gap was typically 20 to 30% narrower than HSE06's, which may itself be too wide."]}, "run_times": {"this_property": ["Our DFT code, r²SCAN+rVV10 single point with density of states (12 atoms, 48 k-points, 504-point k-mesh for the density of states): 71 s on 16 vCPUs (Intel Xeon)."]}}